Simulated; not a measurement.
{"formula": "C8H2ClIN2S2Se2", "space_group": "Pc", "property": "orbital make-up of the electronic states", "method": {"name": "r²SCAN+rVV10, with Löwdin's projections of the states", "program": "our DFT code", "known_error": "In our tests on 61 crystals, our DFT code and VASP agreed within 0.05 eV on a centre and 1 point on a share nine times in ten, but another choice of orbitals often changes a share by 10 to 60% of itself, and typically moves a centre by 0.1 eV, or by 0.3 for an early metal's d and 0.7 for a metal's p."}, "notes": ["Our DFT code projects the states on free atoms' orbitals, made orthogonal by Löwdin's method, and our own script averages over energy, so counts and shares are approximate.", "A shell's centre is the mean energy of the middle 80% of its filled states, over all its element's atoms, and its marks are the means around their 10% and 90% points. Its count includes its share of the bonds, so a formally empty shell has one too.", "What a shell has below the lowest energy that is counted, as in the 2s bands of N, O and F, is left out, so its count can be short.", "Energies are from the valence-band top, and states are counted down to −12 eV. A shell may have gaps between its marks, so its centre is a mean and needn't be a level. Weight in a distant band can pull a mark far out, and the centre too.", "The shares of the highest filled and the lowest empty state are means over any states that are degenerate with them. Those within 0.3 eV can differ, since a flatter band nearby can outweigh that state.", "The rest of the states lies in shells that aren't named, such as most elements' outer s, or in no orbital, as between the atoms.", "These states are calculated without spin–orbit coupling, which would split I 5p and Se 4p."], "caution": "The crystal's structure or ground state is in some doubt; see the notes after the results.", "structure": {"cell": {"a": 6.652, "b": 3.995, "c": 22.622, "beta": 100.06}, "sites": [["C", "2a", 0, 0.0327, 0], ["C", "2a", 0.0897, 0.2899, 0.6087], ["C", "2a", 0.1787, 0.4497, 0.6591], ["C", "2a", 0.248, 0.2755, 0.265], ["C", "2a", 0.4263, 0.2636, 0.245], ["C", "2a", 0.6629, 0.328, 0.9414], ["C", "2a", 0.8168, 0.0432, 0.0235], ["C", "2a", 0.8403, 0.314, 0.9176], ["H", "2a", 0.5272, 0.452, 0.9178], ["H", "2a", 0.8494, 0.423, 0.8743], ["N", "2a", 0.0094, 0.1629, 0.9469], ["N", "2a", 0.6503, 0.1871, 0.9945], ["Se", "2a", 0.2333, 0.1695, 0.5461], ["Se", "2a", 0.8122, 0.1536, 0.5991], ["S", "2a", 0.0422, 0.4491, 0.2168], ["S", "2a", 0.4355, 0.4225, 0.1734], ["I", "2a", 0.1946, 0.0917, 0.3469], ["Cl", "2a", 0.6489, 0.1028, 0.2836]], "relaxed_in": "r²SCAN+rVV10", "starting_structure": "a measured one from the Crystallography Open Database"}, "values": {"filled_shells": {"C 2p": {"electrons_per_atom": 2.3, "centre_eV": -6.1, "lower_mark_eV": -9.5, "upper_mark_eV": -2.2}, "H 1s": {"electrons_per_atom": 0.6, "centre_eV": -7.32, "lower_mark_eV": -9.1, "upper_mark_eV": -4.5}, "N 2p": {"electrons_per_atom": 3.2, "centre_eV": -5.0, "lower_mark_eV": -9.1, "upper_mark_eV": -2.2}, "Se 4p": {"electrons_per_atom": 3.7, "centre_eV": -4.23, "lower_mark_eV": -7.6, "upper_mark_eV": -1.4}, "S 3p": {"electrons_per_atom": 3.8, "centre_eV": -4.98, "lower_mark_eV": -9.1, "upper_mark_eV": -1.6}, "I 5p": {"electrons_per_atom": 4.8, "centre_eV": -3.39, "lower_mark_eV": -6.5, "upper_mark_eV": -2.0}, "Cl 3p": {"electrons_per_atom": 5.0, "centre_eV": -5.25, "lower_mark_eV": -8.8, "upper_mark_eV": -3.3}}, "shares_within_0.3_eV_of_the_valence_band_top_percent": {"C 2p": 34, "S 3p": 30, "Se 4p": 24, "N 2p": 6, "I 5p": 2, "Cl 3p": 1, "the rest": 2}, "shares_within_0.3_eV_of_the_conduction_band_bottom_percent": {"N 2p": 41, "C 2p": 34, "Se 4p": 7, "S 3p": 3, "I 5p": 3, "the rest": 10}, "shares_of_the_highest_filled_state_percent": {"C 2p": 34, "S 3p": 29, "Se 4p": 24, "N 2p": 6, "I 5p": 3, "Cl 3p": 2, "the rest": 2}, "shares_of_the_lowest_empty_state_percent": {"N 2p": 52, "C 2p": 34, "Se 4p": 3, "I 5p": 3, "S 3p": 1, "the rest": 8}}, "ground_state": {"method": "r²SCAN+rVV10", "program": "our DFT code", "energy_above_hull_meV_per_atom": 431, "magnetic_order": "none"}, "notes_on_the_results": {"notes": ["The remaining notes are on the crystal's structure and ground state.", "Its volume ends 6% smaller than in the measured structure from which it began. The calculation leaves out thermal and zero-point expansion.", "In our tests on crystals of molecules, so narrow a gap in r²SCAN+rVV10 was typically 25 to 40% narrower than HSE06's, which may itself be too narrow."]}, "run_times": {"this_property": ["Our DFT code, r²SCAN+rVV10 single point with density of states (36 atoms, 84 k-points, 378-point k-mesh for the density of states): 2.4 min on 16 vCPUs (AMD EPYC)."]}}